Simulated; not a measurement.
{"property": "binding of a point defect to a dislocation", "host": "Ge", "host_structure": "diamond-cubic", "dislocation": "perfect screw dislocation", "burgers_vector": "1/2⟨110⟩, 4.02 Å long", "line": "⟨110⟩", "form": "glide set, reconstructed with a double period, which in r²SCAN lies 0.06 eV/Å above the lowest form found", "defect": "Ag in place of Ge", "series": ["Substitutes for Ge, and its vacancy, at the perfect screw dislocation (glide set) in Ge, by defect", "Ag in place of Ge at the dislocations of Ge, by dislocation", "Substitutional Ag at the perfect screw dislocation (glide set) in diamond-cubic elements, by host"], "definition": "The defect's energy in the perfect crystal less that at its best place found at the core, each over the same cell without it, so that a positive value means attraction. The defect is defined by the atoms added and removed, and may take any shape. The main value has the Fermi level 48% of the way up each method's own gap, which is about as near to the middle as the clean cores stay neutral in HSE06, and on each side the charge that HSE06 makes stable there, among those found. The cores' own bands keep their filling.", "cell": "A periodic cell of 576 atoms, 16.1 Å long along the line, has two straight dislocations of opposite sign. Each lies 20 Å from the nearest other, and the cell was strained to cancel its mean stress, except along the line. They were begun undissociated, and the cell is too small for widely split partials. One dislocation takes the defect.", "method": "Plane-wave PAW DFT in our DFT code, at 0 K, with no vibrations or spin–orbit coupling. Every run has a cutoff of 330 eV (the middle of its fade, and below the program's default for many elements), with our DFT code's larger frozen core for Ge, and Gaussian smearing of 0.01 eV. r²SCAN relaxed the structures, at its own lattice. The values in HSE06 and a dielectric-dependent r²SCAN hybrid (5.6% exact exchange, which is 1/ε∞ in r²SCAN) are single points on those. Each supercell's energy follows our DFT code's search for lower electronic states, magnetic ones included. The reference is a perfect supercell of 576 atoms with the same length along the line. Forces are under 0.02 eV/Å, at the k-point (¼, ¼, ¼). Charged cells have Kumagai and Oba's correction, with r²SCAN's static permittivity (a mean of 17.7), and the two cells are aligned by the potential at the atoms farthest from the cores. A charge counts only where our own test finds its carriers bound to the defect, and not spread through the cell or along a core. A carrier that only a hybrid's own relaxation would trap is missed.", "search": "At the core the learned potential PET-MAD made 63 relaxations, from unlike sites and from random leaps. At each charge of the main search another learned potential relaxed 43 starts. DFT relaxed 15 structures: the lowest of those and some sites picked for their strain or bonding, and at other charges its own lowest and some with a bond opened. The perfect crystal was searched likewise, with 10 in DFT.", "known_errors": "This kind of calculation missed its small check against measurements. In Si, r²SCAN binds neutral O 44% and neutral B 90% more strongly than measured, and neutral Au 53% more weakly, though measurements average over sites. A weaker check of sites, mostly against images of nitride alloys, passed with 9 of 10: in eight cases in GaN, AlN and diamond (four from one experiment) r²SCAN puts the solute on the observed side of the core, as its size alone would, and in GaN it picks the dislocation that gathers more Al, but not the one that gathers more Mg. Binding energies in other hosts, and the charge levels, are unchecked. In 15 repeats, a cell with 1.8 times the atoms changed r²SCAN's binding by 0.025 eV (3%) on average, and by up to 0.08 eV (20%) for a charged dopant in GaAs. In 5, a longer line changed it by 0.016 eV (1%) on average. In 29 random cases, two searches from different seeds, one twice as wide and neither with exchanges of atoms, gave main values within 0.05 eV in 25. For a vacancy and an interstitial in SiC they differed by 0.6 and 0.7 eV (19 and 66%). In 6 cases the energy at some charge differed by over 0.1 eV, so the other charges and the levels are less sure. On 67 bindings in 14 semiconductors, r²SCAN in VASP differed by 0.024 eV (2%) on average, and at most by 0.18 eV (43%), for Cu in InP. That leaves out five in which VASP ended in another spin state, and those in which it gave no value. In 58 tests of r²SCAN, PBEsol and RPBE on small cells, these settings gave forces within 0.5% of those at 600 eV with the default cores.", "doubts": ["Some of these results are doubtful; see the notes after them."], "charge": {"at_the_core": -1, "in_the_perfect_crystal": -1}, "binding_energy_eV": {"r²SCAN": 1.39, "HSE06": 1.54, "dielectric-dependent r²SCAN hybrid": 1.45}, "agreement": "All find attraction. They span 0.15 eV, or 10% of their mean size.", "by_charge": {"+3": {"r²SCAN at the core": "leaves holes in a band", "r²SCAN in the perfect crystal": "leaves holes in a band"}, "+2": {"r²SCAN at the core": "not calculated", "r²SCAN in the perfect crystal": "4 Ge at 2.49–2.50 Å, 1.0 μB, and metastable, as freeing carriers to a band gains 0.10 eV"}, "+1": {"r²SCAN at the core": "4 Ge at 2.52–2.57 Å, 0.0 μB, but not stable while the clean core is neutral, so the core itself may hold these carriers", "r²SCAN in the perfect crystal": "4 Ge at 2.48–2.50 Å, 0.0 μB"}, "0": {"r²SCAN at the core": "4 Ge at 2.50–2.56 Å, 1.0 μB", "r²SCAN in the perfect crystal": "4 Ge at 2.48 Å, 1.0 μB", "binding_eV": {"r²SCAN": 1.38, "HSE06": 1.58}}, "−1": {"r²SCAN at the core": "4 Ge at 2.49–2.54 Å, 0.0 μB", "r²SCAN in the perfect crystal": "4 Ge at 2.46–2.47 Å, 0.0 μB", "binding_eV": {"r²SCAN": 1.39, "HSE06": 1.54}}, "−2": {"r²SCAN at the core": "not calculated", "r²SCAN in the perfect crystal": "4 Ge at 2.44–2.46 Å, 1.0 μB"}, "−3": {"r²SCAN at the core": "not calculated", "r²SCAN in the perfect crystal": "4 Ge at 2.43 Å, 0.0 μB, and metastable, as freeing carriers to a band gains 0.23 eV"}}, "charge_levels": {"about": "Transitions between the charges that count, in eV above the perfect crystal's valence edge, so with no shallow, hydrogen-like ones. HSE06 has only the charges that r²SCAN makes stable in or near its gap, at the core or in the crystal. The core's are given only within the window in which the clean core stays neutral, as judged by the clean array's bands and by opening a bond to trap two carriers.", "r²SCAN": {"crystal's_gap": 0.34, "in_the_perfect_crystal": {"+1/0": 0.04, "0/−1": 0.13}, "window": [0.05, 0.15], "at_the_core": {"0/−1": 0.12}, "binding_eV_with_the_Fermi_level_at_the_window's_ends": [1.38, 1.39]}, "HSE06": {"crystal's_gap": 0.77, "in_the_perfect_crystal": {"+1/0": 0.1, "0/−1": 0.21, "−1/−2": 0.53, "−2/−3": 0.71}, "window": [0.17, 0.42], "at_the_core": {"0/−1": 0.25}, "binding_eV_with_the_Fermi_level_at_the_window's_ends": [1.58, 1.54]}}, "by_place": {"about": "r²SCAN's binding at each unlike place that it relaxed, with the charge −1 there and in the perfect crystal.", "columns": ["x from the core's middle (Å)", "y", "the clean site's volume (% over the crystal's)", "nearest atoms", "binding (eV)"], "rows": [[-2.9, -0.4, 5.4, "4 Ge at 2.49–2.54 Å", 1.39], [0.7, -2.9, 5.5, "4 Ge at 2.49–2.54 Å", 1.37], [0.6, -0.4, 5.5, "4 Ge at 2.48–2.68 Å", 1.1], [-4.2, 0.6, -3.3, "4 Ge at 2.48–2.51 Å", 0.48], [-9.7, -10.3, 0.3, "4 Ge at 2.46–2.47 Å", 0.1, "between the dislocations"]]}, "structures_in_r²SCAN": {"about": "Of the main states. Atoms are given in Å from the guest, with z along the line, and at the core y normal to {111}. The crystal's nearest neighbours are 2.46 Å apart. A Löwdin charge depends on its basis, and suits only a comparison of the two places.", "clean_core": {"period_ang": 8.03, "in_8.03_ang_of_line": {"rings_of_3_4_5_or_7_atoms": {"5": 4, "7": 8}, "atoms_without_their_four_usual_neighbours": {}}, "shortest_and_longest_bonds_ang": {"Ge–Ge": [2.4, 2.64]}, "least_and_greatest_bond_angle_deg": [92, 126]}, "at_the_core": {"ang_from_the_core's_middle": 2.9, "clean_site's_Voronoi_volume_percent_over_the_crystal's": 5.4, "clean_site's_neighbours": {"Ge": 4}, "electron's_potential_energy_at_the_clean_site_over_the_far_atoms'_eV": 0.01, "nearest_atoms": "4 Ge at 2.49–2.54 Å", "ang_off_its_site": 0.03, "host_atoms_that_moved_over_0.3_bonds": 0, "Lowdin_charge_e": 0.71, "moment_added_to_the_cell_muB": 0.0, "charge_correction_eV": 0.04, "atoms": ["Ag 0.00 0.00 0.00", "Ge -1.28 0.67 2.02", "Ge -1.24 1.02 -1.93", "Ge 2.08 0.85 -1.17", "Ge 0.17 -2.36 0.94", "Ge 1.28 -3.23 -1.04", "Ge 3.73 -0.17 0.38", "Ge -1.28 3.16 1.70", "Ge -0.12 0.04 -3.85", "Ge -3.49 0.02 -1.81", "Ge -2.15 -3.25 0.64", "Ge 2.19 3.26 -0.73", "Ge 0.09 -2.39 -3.22", "Ge -0.19 -0.06 4.16", "Ge -3.58 -0.05 2.22", "Ge 1.04 3.95 1.41", "Ge -1.30 3.40 -2.35", "Ge 2.13 0.95 -3.72", "Ge -3.37 -2.44 -1.44"]}, "in_the_perfect_crystal": {"nearest_atoms": "4 Ge at 2.46–2.47 Å", "ang_off_its_site": 0.04, "host_atoms_that_moved_over_0.3_bonds": 0, "Lowdin_charge_e": 0.73, "moment_added_to_the_cell_muB": 0.0, "charge_correction_eV": 0.05, "atoms": ["Ag 0.00 0.00 0.00", "Ge -2.26 -0.98 0.00", "Ge 0.18 2.45 0.00", "Ge 1.10 -0.77 -2.07", "Ge 1.09 -0.77 2.07", "Ge -1.08 3.24 -1.97", "Ge -3.41 -0.07 -1.97", "Ge -1.08 3.24 1.97", "Ge -3.42 -0.07 1.97", "Ge 1.16 -3.23 -2.02", "Ge 1.16 -3.24 2.02", "Ge 3.44 -0.02 2.02", "Ge 3.44 -0.02 -2.02", "Ge 0.03 -0.02 -4.09", "Ge 0.03 -0.02 4.10", "Ge -2.36 -3.39 0.00", "Ge 2.41 3.36 0.00"]}}, "notes_on_the_results": {"doubts": ["In r²SCAN the clean cell would itself take up charge at that Fermi level, so the neutral line isn't the true reference there.", "Our DFT code warned of gap_may_close in HSE06 and the dielectric-dependent r²SCAN hybrid."]}, "run_times": ["r²SCAN relaxation of the host alone in the dipole's cell, with a search for lower electronic states, in our DFT code (576 atoms): 391 s on 32 vCPUs (AMD EPYC).", "a search of a defect's sites and shapes, with the learned potential PET-MAD, 2 runs (576 atoms): 164 to 231 s each on 16 vCPUs (AMD EPYC, Intel Xeon).", "r²SCAN relaxation of the defect in the dipole's cell, with a search for lower electronic states, in our DFT code, 15 runs (576 atoms): 47 to 92 s each on one H100.", "relaxations with a learned potential, and not DFT, 11 runs (576 atoms): 4 to 13 s each on one shared H100.", "HSE06 single point of the defect in the dipole's cell, with a search for lower electronic states, in our DFT code, 3 runs (576 atoms): 58 to 62 s each on one H100.", "HSE06 single point of the host alone in the dipole's cell, with a search for lower electronic states, in our DFT code (576 atoms): 47 s on one H200.", "r²SCAN relaxation of carriers that the clean core traps, in the dipole's cell, with a search for lower electronic states, in our DFT code, 2 runs (576 atoms): 489 to 642 s each on 32 vCPUs (AMD EPYC).", "dielectric-dependent r²SCAN hybrid single point of the defect in the dipole's cell, with a search for lower electronic states, in our DFT code (576 atoms): 73 s on one H100.", "dielectric-dependent r²SCAN hybrid single point of the host alone in the dipole's cell, with a search for lower electronic states, in our DFT code (576 atoms): 63 s on one H100.", "r²SCAN relaxation of the host alone in the perfect supercell, with a search for lower electronic states, in our DFT code (576 atoms): 359 s on 32 vCPUs (AMD EPYC).", "r²SCAN relaxation of the defect in the perfect supercell, with a search for lower electronic states, in our DFT code, 10 runs (576 atoms): 37 to 82 s each on one H100.", "HSE06 single point of the defect in the perfect supercell, with a search for lower electronic states, in our DFT code, 6 runs (576 atoms): 59 to 190 s each on one H100.", "HSE06 single point of the host alone in the perfect supercell, with a search for lower electronic states, in our DFT code (576 atoms): 46 s on one H200.", "dielectric-dependent r²SCAN hybrid single point of the defect in the perfect supercell, with a search for lower electronic states, in our DFT code (576 atoms): 75 s on one H100.", "dielectric-dependent r²SCAN hybrid single point of the host alone in the perfect supercell, with a search for lower electronic states, in our DFT code (576 atoms): 62 s on one H200."]}